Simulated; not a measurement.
{"formula": "Fe2VTe3", "space_group": "P2_1/m", "property": "Bader charges", "method": {"name": "r²SCAN+rVV10, with Bader's analysis of the density", "program": "our DFT code", "known_error": "In our tests on over 100 crystals, our DFT code's and VASP's mean charges of an element differed by 0.01 e in the median, and by about 0.3 e at most, in perchlorates, where our DFT code's match a calculation with all the electrons."}, "notes": ["Sites are numbered by element in the order of the structure's list, and are given only where an element's atoms differ by 0.05 e or more.", "A Bader charge is not an oxidation state: in a salt it's usually smaller, and in an alloy it also counts how the atoms share the space.", "Our own script averages the atoms' charges, and gives any maximum of the density on a bond between two like atoms of a non-metal or metalloid to those atoms.", "Electrons between the atoms, as in an electride, count as an atom's unless the density has a maximum there.", "The values leave out spin–orbit coupling.", "The remaining notes are on the crystal's structure and ground state.", "r²SCAN+rVV10 can give a metal moments that are too large, or that the real one lacks, and can choose the wrong order.", "r²SCAN puts the magnetic metals Cr, Fe and Co too low in energy beside many of their compounds, so this crystal's energy above the hull may be too high."], "caution": "The crystal's structure or ground state is in some doubt; see the notes after the results.", "values": {"mean_charges_e": {"Fe": 0.39, "V": 1.07, "Te": -0.62}, "charges_of_unlike_sites_e": {"Fe1": 0.28, "Fe2": 0.49, "Te1": -0.59, "Te2": -0.6, "Te3": -0.65}, "mean_basin_volumes_Å3": {"Fe": 13.4, "V": 11.8, "Te": 35.8}}, "structure": {"cell": {"a": 7.743, "b": 3.828, "c": 10.187, "beta": 104.48}, "sites": [["Fe", "2e", 0.0436, 0.25, 0.4443], ["Fe", "2e", 0.6112, 0.25, 0.0952], ["V", "2e", 0.2208, 0.25, 0.7068], ["Te", "2e", 0.5775, 0.25, 0.8338], ["Te", "2e", 0.7119, 0.25, 0.4801], ["Te", "2e", 0.9511, 0.25, 0.1772]], "relaxed_in": "r²SCAN+rVV10", "starting_structure": "a calculated one from the Alexandria database"}, "ground_state": {"method": "r²SCAN+rVV10", "program": "our DFT code", "energy_above_hull_meV_per_atom": 31, "magnetic_order": "antiferromagnetic"}, "notes_on_the_results": {"notes": ["The remaining notes are on the crystal's structure and ground state.", "The ground state's bands, in r²SCAN+rVV10, touch or overlap only slightly, and that functional can close a real gap."]}, "run_times": {"this_property": ["Our DFT code, r²SCAN+rVV10 single point with Bader charges (24 atoms, 168 k-points, spin-polarised): 2.3 min on 16 vCPUs (AMD EPYC)."]}}